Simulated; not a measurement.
{"material": "amorphous SiO₂/largely crystalline HfO₂ with an oxide layer of 50% Dy and 50% Lu", "family": "dipole layers between amorphous silica and largely crystalline hafnia", "design": {"dopant": "Lu", "codopant": "Dy", "share": 50}, "added_cations_1e14_per_cm2": {"Dy": 3.63, "Lu": 3.63}, "method": "Learned potentials made this structure. NEP89 quenched the two films, and PET-MAD relaxed them, and then, with every mass set to 25 u, melted the middle of the stack at 5000 K, held it at 3200 K for 4.5 ps, cooled it to 1400 K in 9 ps and then to 100 K, and relaxed it. r²SCAN in our DFT code at 500 eV (PAW, Γ point, dipole correction) then relaxed it for up to 12 steps, towards 0.12 eV/Å. Atoms tagged 0 stayed where the potentials put them, and those tagged 2 moved as one body. The undoped stacks' and crystalline oxides' values were calculated beforehand in our DFT code, with the same PAW files. A threshold shift is the vacuum step of a blank, which is the same stack with a layer of HfO₂, less this stack's. The learned potential is poor for open 4f shells, so it melted Y in place of Dy, and only the DFT relaxation tells the two apart. There Dy is trivalent, with its 4f electrons held in the core, so their levels are left out of the gap.", "check_against_measurements": "This method missed its check: for six elements, differences between mean shifts were 0.32 V off, where 0.25 was allowed and predicting no change gives 0.44. That supports a large change's direction, and not its size. The other quantities are unchecked. Measured with Dy alone, in other stacks: about −0.25 V from a 1 nm cap, of which an unknown share reached the interface (Van Elshocht et al., Journal of Vacuum Science and Technology B 27, 209, 2009). No measured shift was compared for Lu.", "limits": "There is no silicon channel, gate metal or fixed charge, and the layer was put at the interface by hand. The potentials have no explicit long-range electrostatics. PET-MAD's energies favour large dipoles more than r²SCAN's do, so it probably exaggerates differences between layers. The slab's free faces can set its gap. The melt's height is fixed by an assumed volume for each oxide, which the added thickness mostly repeats.", "note": "This is one small glass. Its step scatters from glass to glass by 0.6 to 1.2 V, depending on the layer, so only the mean of many is a prediction. A state's shares are as our DFT code divides it among the atoms, and another division would give other shares.", "caution": "Some of these results are doubtful; see the notes after them.", "zero_of_the_shifts": "The blank only adds HfO₂ to HfO₂, which should shift nothing, yet its vacuum step lies 0.26 ± 0.05 V from that of the stack with no layer, for an unknown cause. So the zero of these shifts is unsure by about that much, and those from the blank were mostly more negative than the measured ones.", "threshold_shift_of_all_cells_V": {"mean": -0.386, "standard_error": 0.072, "cells": 128, "mean_from_the_stack_with_no_layer": -0.121}, "r2SCAN": {"vacuum_step_hafnia_less_silica_eV": -1.411, "slab_gap_eV": 4.204, "highest_filled_state_shares": {"O": 0.94, "Si": 0.0, "Hf": 0.05, "Lu": 0.01, "Dy": 0.01}, "lowest_empty_state_shares": {"O": 0.4, "Si": 0.0, "Hf": 0.6, "Lu": 0.0, "Dy": 0.0}, "threshold_shift_V": 0.395, "largest_force_left_eV_per_angstrom": 0.117, "dopants": {"Dy": {"effective_coordination_number": 5.12, "oxygen_bond_angstrom": 2.279, "share_of_its_oxygens_on_Si": 0.67, "share_of_its_oxygens_on_Hf": 0.38}, "Lu": {"effective_coordination_number": 5.65, "oxygen_bond_angstrom": 2.258, "share_of_its_oxygens_on_Si": 0.75, "share_of_its_oxygens_on_Hf": 0.35}}, "Si_O_Si_bridges": 38, "oxygens_on_one_Si": 20, "O_O_bonds": 0}, "structure_from_the_learned_potentials": {"cell_angstrom": [10.5, 10.5, 29.0], "elements": "O Si O O O Si Si Si Si O O Si O O O O Si O O O O O O Si O Si O O O O O Si O O O O Si O O Si O O Si O Si Si O O O Si Si Si Si O Si Si O Si O O O Si Si O O O O O O O O O O Hf O O O Hf Hf Hf O O O Hf O O O O Hf Hf Hf Hf O Hf Hf O O O O O Hf Hf O O O Hf Hf Hf O O O O O O O Hf O O O O O O O Hf O O Hf Hf Hf O O Hf O O O O Hf O O O O O O Hf O O Lu Dy O Dy Dy O Lu O Dy O Lu O Lu O O O O O", "tags": "10011101111111000001100011010111011110101011100001010001110100000111000122221112212121111111212211222121222122221112111221121212211122112211221211111111111111111111", "positions_angstrom": [[4.251, 0.726, 11.596], [4.524, 10.298, 5.763], [1.972, 4.996, 6.309], [2.918, 10.408, 9.591], [2.079, 5.727, 10.401], [2.103, 3.074, 12.086], [3.104, 3.962, 6.879], [3.959, 9.384, 16.118], [5.478, 10.195, 11.34], [0.802, 7.981, 10.462], [1.859, 6.942, 12.772], [2.025, 7.146, 11.156], [1.724, 1.49, 11.689], [7.552, 2.402, 9.816], [4.598, 0.019, 7.401], [3.506, 0.895, 5.1], [0.924, 6.164, 6.774], [7.426, 4.479, 6.156], [9.435, 8.549, 8.473], [2.215, 5.241, 15.665], [6.87, 0.453, 11.422], [1.912, 10.171, 6.705], [0.801, 6.593, 8.343], [9.848, 1.529, 6.107], [5.563, 9.602, 16.013], [7.88, 6.265, 11.061], [3.828, 8.836, 5.539], [9.204, 1.427, 11.899], [4.62, 3.964, 6.212], [0.08, 1.13, 14.824], [4.653, 5.408, 10.499], [10.27, 7.431, 9.304], [3.237, 8.404, 8.057], [8.778, 8.064, 16.177], [6.484, 7.213, 10.951], [2.16, 2.244, 16.643], [2.748, 0.297, 11.167], [7.57, 10.186, 7.356], [8.314, 6.438, 12.57], [2.565, 8.672, 6.583], [9.398, 8.917, 13.764], [9.697, 3.078, 6.514], [9.952, 8.07, 15.043], [5.407, 9.205, 12.626], [4.957, 6.722, 11.382], [2.15, 1.126, 5.983], [9.974, 0.565, 7.42], [9.91, 5.659, 6.39], [6.497, 2.114, 6.743], [3.28, 4.741, 9.949], [7.138, 0.727, 6.173], [8.134, 1.203, 10.753], [8.919, 4.444, 6.862], [8.658, 4.427, 8.48], [4.135, 9.626, 8.686], [7.38, 3.937, 9.354], [5.314, 9.518, 9.81], [9.35, 1.955, 15.557], [6.092, 4.233, 8.358], [2.112, 9.652, 12.154], [2.488, 2.455, 6.879], [8.942, 10.105, 8.238], [6.124, 3.7, 6.815], [1.508, 7.546, 6.1], [8.492, 1.073, 5.328], [7.351, 4.787, 10.703], [8.8, 0.133, 9.731], [9.068, 6.645, 10.037], [3.309, 4.565, 8.344], [6.03, 0.002, 5.227], [0.724, 1.404, 5.25], [3.027, 3.382, 10.763], [3.624, 2.681, 22.082], [5.374, 3.798, 22.363], [0.127, 5.208, 21.882], [5.367, 5.169, 23.832], [1.75, 6.418, 19.367], [7.261, 0.023, 19.79], [7.043, 5.535, 19.772], [7.126, 1.215, 23.473], [7.124, 10.458, 21.891], [3.922, 1.732, 19.109], [1.872, 10.418, 23.845], [6.723, 0.59, 16.619], [7.121, 7.932, 22.074], [5.374, 9.722, 20.081], [1.908, 9.326, 20.292], [1.428, 0.908, 18.846], [3.538, 10.357, 19.587], [5.4, 3.164, 18.146], [0.058, 5.369, 19.677], [2.063, 2.805, 18.599], [3.612, 5.209, 21.882], [8.857, 2.75, 18.656], [8.877, 3.796, 22.366], [8.87, 5.171, 23.833], [0.892, 8.59, 15.617], [5.505, 3.982, 20.079], [8.879, 10.419, 23.843], [5.374, 10.419, 23.846], [5.371, 9.049, 22.373], [3.647, 5.618, 19.715], [3.621, 10.457, 21.889], [5.393, 6.54, 20.122], [0.126, 2.682, 22.084], [3.617, 6.46, 23.467], [1.874, 3.799, 22.37], [0.12, 10.24, 19.788], [0.125, 10.459, 21.885], [0.12, 7.933, 22.077], [5.378, 2.362, 23.893], [1.866, 7.612, 23.897], [6.876, 1.613, 18.529], [8.842, 4.025, 20.265], [5.224, 4.581, 16.5], [3.625, 1.212, 23.473], [0.011, 9.154, 18.128], [3.26, 9.658, 17.586], [8.837, 6.583, 19.857], [1.876, 2.361, 23.9], [5.372, 7.609, 23.895], [8.796, 9.166, 20.195], [9.568, 1.503, 17.14], [7.119, 6.462, 23.462], [10.104, 6.297, 17.72], [7.116, 5.208, 21.878], [5.401, 6.522, 16.644], [8.872, 9.05, 22.369], [0.126, 1.21, 23.473], [3.542, 4.132, 18.245], [3.61, 7.712, 11.063], [8.82, 7.98, 18.252], [7.128, 2.682, 22.079], [8.867, 7.611, 23.894], [7.057, 6.693, 17.879], [1.883, 4.008, 20.286], [1.87, 9.05, 22.37], [3.619, 7.932, 22.083], [6.781, 6.512, 15.173], [7.389, 4.099, 18.079], [1.87, 5.17, 23.844], [8.875, 2.362, 23.9], [9.306, 3.562, 15.444], [0.12, 6.463, 23.467], [3.043, 10.144, 15.037], [3.891, 7.791, 15.622], [1.26, 0.219, 16.533], [0.052, 0.149, 12.873], [10.09, 6.446, 14.774], [8.546, 5.522, 16.14], [1.817, 6.911, 17.078], [9.07, 1.186, 19.886], [3.461, 3.499, 15.541], [5.238, 1.927, 16.518], [7.035, 7.811, 13.517], [0.152, 3.706, 18.413], [1.065, 5.23, 13.848], [7.918, 1.224, 15.208], [3.454, 8.417, 13.427], [2.882, 3.325, 13.51], [0.756, 3.904, 12.269], [3.88, 6.735, 17.983], [7.489, 9.653, 18.0], [4.946, 6.698, 12.993]]}, "structure_after_r2SCAN": {"cell_angstrom": [10.5, 10.5, 29.0], "elements": "O Si O O O Si Si Si Si O O Si O O O O Si O O O O O O Si O Si O O O O O Si O O O O Si O O Si O O Si O Si Si O O O Si Si Si Si O Si Si O Si O O O Si Si O O O O O O O O O O Hf O O O Hf Hf Hf O O O Hf O O O O Hf Hf Hf Hf O Hf Hf O O O O O Hf Hf O O O Hf Hf Hf O O O O O O O Hf O O O O O O O Hf O O Hf Hf Hf O O Hf O O O O Hf O O O O O O Hf O O Lu Dy O Dy Dy O Lu O Dy O Lu O Lu O O O O O", "tags": "10011101111111000001100011010111011110101011100001010001110100000111000122221112212121111111212211222121222122221112111221121212211122112211221211111111111111111111", "positions_angstrom": [[4.328, 0.85, 11.484], [4.524, 10.298, 5.763], [1.972, 4.996, 6.309], [2.938, 10.452, 9.544], [2.131, 5.761, 10.344], [2.148, 3.172, 11.982], [3.104, 3.962, 6.879], [4.335, 9.712, 15.872], [5.505, 10.254, 11.286], [0.822, 8.008, 10.439], [1.882, 6.953, 12.714], [2.052, 7.161, 11.114], [1.788, 1.589, 11.578], [7.502, 2.4, 9.791], [4.598, 0.019, 7.401], [3.506, 0.895, 5.1], [0.924, 6.164, 6.774], [7.426, 4.479, 6.156], [9.435, 8.549, 8.473], [2.44, 5.509, 15.499], [6.946, 0.418, 11.431], [1.912, 10.171, 6.705], [0.801, 6.593, 8.343], [9.848, 1.529, 6.107], [5.927, 9.953, 15.683], [7.909, 6.27, 11.046], [3.828, 8.836, 5.539], [9.239, 1.566, 11.825], [4.62, 3.964, 6.212], [0.358, 1.355, 14.551], [4.72, 5.506, 10.421], [10.283, 7.439, 9.299], [3.237, 8.404, 8.057], [9.078, 8.313, 15.974], [6.539, 7.271, 10.945], [2.465, 2.518, 16.375], [2.821, 0.39, 11.105], [7.57, 10.186, 7.356], [8.351, 6.485, 12.544], [2.565, 8.672, 6.583], [9.462, 9.061, 13.519], [9.697, 3.078, 6.514], [10.163, 8.271, 14.764], [5.362, 9.262, 12.548], [4.986, 6.797, 11.348], [2.15, 1.126, 5.983], [9.974, 0.565, 7.42], [9.91, 5.659, 6.39], [6.497, 2.114, 6.743], [3.353, 4.802, 9.921], [7.138, 0.727, 6.173], [8.155, 1.241, 10.724], [8.919, 4.444, 6.862], [8.658, 4.427, 8.48], [4.135, 9.626, 8.686], [7.378, 3.947, 9.351], [5.338, 9.546, 9.78], [9.674, 2.289, 15.22], [6.092, 4.233, 8.358], [2.188, 9.763, 12.1], [2.488, 2.455, 6.879], [8.942, 10.105, 8.238], [6.124, 3.7, 6.815], [1.508, 7.546, 6.1], [8.492, 1.073, 5.328], [7.36, 4.796, 10.704], [8.832, 0.15, 9.73], [9.095, 6.63, 10.018], [3.309, 4.565, 8.344], [6.03, 0.002, 5.227], [0.724, 1.404, 5.25], [3.17, 3.442, 10.741], [3.975, 2.943, 21.808], [5.725, 4.06, 22.089], [0.478, 5.47, 21.608], [5.718, 5.431, 23.558], [2.021, 6.688, 19.133], [7.616, 0.279, 19.507], [7.376, 5.778, 19.51], [7.478, 1.477, 23.199], [7.475, 10.72, 21.617], [4.239, 1.999, 18.872], [2.224, 10.681, 23.571], [7.096, 0.914, 16.329], [7.472, 8.194, 21.8], [5.732, 9.974, 19.821], [2.268, 9.593, 20.02], [1.725, 1.151, 18.525], [3.907, 10.619, 19.336], [5.73, 3.421, 17.899], [0.354, 5.622, 19.406], [2.382, 3.042, 18.33], [3.963, 5.471, 21.608], [9.189, 2.995, 18.417], [9.228, 4.059, 22.092], [9.221, 5.434, 23.559], [1.141, 8.847, 15.185], [5.871, 4.2, 19.822], [9.23, 10.681, 23.569], [5.725, 10.682, 23.572], [5.722, 9.312, 22.099], [3.906, 5.842, 19.44], [3.972, 10.719, 21.615], [5.693, 6.739, 19.798], [0.477, 2.944, 21.81], [3.968, 6.722, 23.193], [2.225, 4.061, 22.096], [0.484, 10.456, 19.498], [0.476, 10.722, 21.611], [0.471, 8.196, 21.803], [5.729, 2.624, 23.619], [2.217, 7.874, 23.623], [7.199, 1.875, 18.281], [9.163, 4.279, 20.008], [5.581, 4.899, 16.303], [3.976, 1.474, 23.199], [0.398, 9.351, 17.834], [3.711, 9.968, 17.369], [9.16, 6.84, 19.628], [2.228, 2.624, 23.626], [5.723, 7.872, 23.621], [9.148, 9.413, 19.911], [9.797, 1.853, 16.812], [7.47, 6.724, 23.188], [10.382, 6.519, 17.473], [7.468, 5.47, 21.604], [5.681, 6.833, 16.495], [9.223, 9.312, 22.095], [0.477, 1.473, 23.199], [3.859, 4.365, 17.954], [3.624, 7.763, 11.009], [9.144, 8.236, 18.009], [7.479, 2.945, 21.805], [9.218, 7.874, 23.62], [7.384, 6.965, 17.66], [2.251, 4.269, 20.011], [2.221, 9.312, 22.096], [3.97, 8.195, 21.809], [7.012, 6.861, 15.014], [7.754, 4.354, 17.788], [2.222, 5.432, 23.57], [9.226, 2.624, 23.626], [9.825, 3.898, 15.028], [0.471, 6.726, 23.193], [3.31, 10.419, 14.861], [4.209, 8.102, 15.47], [1.606, 0.491, 16.211], [0.14, 0.261, 12.682], [10.27, 6.656, 14.578], [8.742, 5.794, 15.921], [2.05, 7.203, 16.839], [9.43, 1.413, 19.597], [3.75, 3.832, 15.331], [5.583, 2.207, 16.271], [7.162, 8.062, 13.311], [0.479, 3.94, 18.17], [1.041, 5.132, 13.829], [8.198, 1.661, 14.873], [3.426, 8.434, 13.378], [2.876, 3.471, 13.424], [0.797, 3.992, 12.084], [4.089, 6.981, 17.748], [7.839, 9.938, 17.713], [4.956, 6.747, 12.95]]}, "notes_on_the_results": {"known_limit": "Where our DFT code holds a lanthanide's 4f shell in the core, it uses pslibrary's PAW files with an added f projector. That projector was set by agreement with VASP, so a repeat in VASP isn't wholly independent. "}, "run_times": ["melt and quench of 2 cells with the learned potential PET-MAD, 64 runs (164 atoms): 3,044 to 5,144 s each on 4 vCPUs (AMD EPYC).", "r²SCAN relaxation in our DFT code, 128 runs (164 atoms): 127 to 1,263 s each on 16 vCPUs (AMD EPYC, Intel Xeon).", "HSE06 single point in our DFT code, 4 runs (164 atoms): 567 to 900 s each on 16 vCPUs (AMD EPYC)."]}